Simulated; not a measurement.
{"formula": "Tl2CS3", "space_group": "C2/c", "property": "refractive index and optical absorption", "method": {"name": "r²SCAN+rVV10 by independent particles, moved to HSE06's gap, without excitons, local fields, phonons or spin–orbit coupling", "program": "dft", "known_error": "In our tests on 54 crystals with direct gaps over 1.2 eV, it missed the refractive index measured below the gap by 3% on average, while Abbe numbers were about a quarter too high, and absorption near the edge was often only half the measured."}, "notes": ["Local fields, which are strong in a molecule or a molecular ion, would lower the index most along its bonds, and can halve the birefringence. If p, d or f levels of Tl form a band edge, spin–orbit coupling mixes them, which can brighten a weak or forbidden transition, though not one that parity forbids, and can shrink the spread between polarisations.", "The onsets share the error of HSE06's gap. In our tests on 150 semiconductors to which it gave 1 to 4 eV, HSE06 missed the measured gap by 0.3 eV on average, and was up to about 1 eV too narrow in ionic ones.", "Coordinates of k are in the reciprocal axes of the conventional cell.", "The remaining notes are on the crystal's structure and ground state.", "The gap in r²SCAN+rVV10 is typically 20 to 30% too narrow, by our tests."], "structure": {"cell": {"a": 11.365, "b": 6.227, "c": 9.114, "beta": 118.24}, "sites": [["Tl", "8f", 0.1614, 0.1761, 0.13], ["C", "4e", 0, 0.5456, 0.25], ["S", "4e", 0, 0.8219, 0.25], ["S", "8f", 0.1127, 0.4064, 0.4213]], "relaxed_in": "r²SCAN+rVV10", "starting_structure": "a calculated one from the Materials Project"}, "values": {"refractive_index_at_long_wavelengths": 2.71, "electronic_permittivity": 7.33, "refractive_index_at_589_nm": 3.11, "refractive_index_at_589_nm_by_polarisation": {"at 25° from a": 2.71, "at 53° from c": 3.29, "along b": 3.3}, "birefringence_at_long_wavelengths": 0.364, "birefringence_at_589_nm": 0.584, "abbe_number": null, "onset_of_direct_absorption_at_1_per_μm_eV": 2.42, "onset_above_band_gap_eV": 0.28, "onset_of_direct_absorption_at_10_per_μm_eV": 2.5, "direct_absorption_at_589_nm_per_μm": 0, "efficiency_of_an_ideal_solar_cell_0.5_μm_thick_by_direct_absorption_percent": 12.1}, "ground_state": {"method": "r²SCAN+rVV10", "program": "dft", "energy_above_hull_meV_per_atom": 90, "magnetic_order": "none"}, "notes_on_the_results": {"notes": ["Every transition is moved up by 0.57 eV, which makes the least direct gap 2.42 eV, as in HSE06. The band gap in HSE06 is 2.14 eV, and without phonons nothing is absorbed between the two.", "The transition across r²SCAN+rVV10's least direct gap, at a point near k = (0.45, 0.3, −0.52), is weak: its Kane energy 2|p|²/m is 0.34 eV, as a mean over polarisations. The first transition at that point whose mean Kane energy is 1 eV or more lies 1.39 eV higher. But absorption is strong just above that gap, so the transition across the least direct gap doesn't describe the edge.", "Some polarisation reaches 1 per μm at 2.42 eV, and at 2.50 eV all of them do, a spread of 0.08 eV. The first polarisation lies at 41° from a and the last at 16° from c, 87° apart.", "Up to 9 eV, the mean ε₂, smoothed by 0.1 eV, has peaks of 6.2 at 2.9 eV, 9.2 at 4.2 eV and 8.0 at 5.6 eV.", "The mean index rises by 0.7423 from 656 to 486 nm, for an Abbe number of 2.8, which doesn't count, since the crystal absorbs at or near those wavelengths.", "Sunlight (AM1.5G) offers 11.7 mA/cm² above the band gap of 2.14 eV, of which a film 500 nm thick on a mirror, with no reflection at its front, absorbs 7.2 by direct transitions. With only the radiative loss of a perfect absorber with that gap, a film's efficiency would be 12.1%.", "Spin–orbit coupling, which is left out, narrows the band gap by 0.07 eV, but hardly changes the least direct one."]}, "run_times": {"this_property": ["HSE06 single point with band energies (12 atoms, 45 k-points, bands at 9 k-points): 16 s on 16 vCPUs (AMD EPYC).", "r²SCAN+rVV10 single point with independent-particle optics (12 atoms, 60 k-points, 101 bands, k·p interpolation between the k-points): 42 s on 4 vCPUs (AMD EPYC).", "r²SCAN+rVV10 single point with independent-particle optics (12 atoms, 60 k-points, 1 k-point for the optics, 21 empty bands): 26 s on 4 vCPUs (AMD EPYC).", "Together these used 8.8 vCPU-minutes."]}}